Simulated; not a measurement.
{"formula": "SrMgZnF6", "space_group": "P-31c", "property": "Seebeck coefficient against doping and temperature", "of": {"carriers": "holes"}, "method": {"name": "Boltzmann equation at a constant relaxation time, on HSE06's bands with spin–orbit coupling, as our own script fitted them to its levels and r²SCAN's", "program": "The DFT code and BoltzTraP2 26.3.1", "known_error": "In our only tests with gaps over 1 eV in r²SCAN, on three oxides and TiCoSb, whose gaps reach 2.2 eV, it fell short of all 14 measured coefficients, typically by a third. Our checks add no k-points between the lines that a note describes, so a value can occasionally be off by several times what they show, above all where many bands cross near an edge, as in a supercell."}, "notes": ["Each mass is that of one parabolic band with as many holes and the same conductivity or Seebeck coefficient.", "The values without an axis are for grains of all orientations side by side.", "While one sign of carrier conducts, the coefficient depends on how the relaxation time changes with energy, and not on its length. The second set of values has scattering in proportion to the density of states, which in doped crystals missed measurements by more, nearly always falling short, and sometimes had the wrong sign.", "Doping only moves the Fermi level in the static crystal's bands, which is crude at 10²¹ per cm³. Phonon drag and polarons are left out, and whether the crystal can be so doped or so heated isn't calculated.", "The remaining notes are on the crystal's structure and ground state.", "The gap of a halide in r²SCAN is typically 25 to 35% too narrow, by our tests."], "caution": "Some of these results are doubtful; see the notes after them.", "structure": {"cell": {"a": 5.268, "c": 10.397}, "sites": [["Sr", "2b", 0, 0, 0], ["Mg", "2c", "1/3", "2/3", 0.25], ["Zn", "2d", "2/3", "1/3", 0.25], ["F", "12i", 0.0065, 0.3696, 0.1439]], "relaxed_in": "r²SCAN", "starting_structure": "a calculated one from the Alexandria database"}, "values": {"net_doping_per_cm3": [1e+18, 1e+19, 1e+20, 1e+21], "seebeck_coefficient_microvolt_per_K": {"300 K": [819, 620, 422, 226], "600 K": [879, 680, 482, 284], "900 K": [897, 699, 500, 301]}, "seebeck_coefficient_with_scattering_by_density_of_states_microvolt_per_K": {"300 K": [773, 575, 377, 186], "600 K": [873, 674, 476, 281], "900 K": [903, 705, 506, 308]}, "seebeck_coefficient_by_axis_microvolt_per_K": {"a": {"300 K": [822, 623, 425, 229], "600 K": [884, 685, 487, 289], "900 K": [901, 703, 504, 305]}, "c": {"300 K": [null, null, null, null], "600 K": [null, null, null, null], "900 K": [null, null, null, null]}}, "conductivity_over_relaxation_time_1e18_per_ohm_m_s": {"300 K": [0.0019, 0.019, 0.19, 1.7], "600 K": [0.0011, 0.011, 0.11, 1.0], "900 K": [0.0008, 0.008, 0.08, 0.78]}, "conductivity_over_relaxation_time_by_axis_1e18_per_ohm_m_s": {"a": {"300 K": [0.002, 0.02, 0.2, 1.9], "600 K": [0.0012, 0.012, 0.12, 1.1], "900 K": [0.00091, 0.0091, 0.091, 0.89]}, "c": {"300 K": [null, null, null, null], "600 K": [null, null, null, null], "900 K": [null, null, null, null]}}, "fermi_level_below_the_valence_band_top_eV": {"300 K": [-0.2, -0.14, -0.08, -0.01], "600 K": [-0.45, -0.33, -0.21, -0.09], "900 K": [-0.71, -0.53, -0.35, -0.17]}, "conductivity_mass_in_electron_masses": {"300 K": [15, 15, 15, 16], "600 K": [26, 26, 26, 27], "900 K": [35, 35, 35, 36]}, "seebeck_mass_in_electron_masses": {"300 K": [12, 12, 12, 12], "600 K": [9.9, 9.9, 9.9, 9.6], "900 K": [7.6, 7.6, 7.6, 7.4]}, "highest_power_factor_over_relaxation_time_1e10_W_per_m_K2_s": {"300 K": 8.8, "600 K": 8.3, "900 K": 7.1}, "doping_at_that_power_factor_per_cm3": {"300 K": 1e+21, "600 K": 1e+21, "900 K": 1e+21}, "seebeck_coefficient_at_that_power_factor_microvolt_per_K": {"300 K": 226, "600 K": 284, "900 K": 301}, "gap_of_these_bands_eV": 7.86}, "ground_state": {"method": "r²SCAN", "program": "dft", "energy_above_hull_meV_per_atom": 17, "magnetic_order": "none"}, "notes_on_the_results": {"notes": ["The holes are so heavy that they may hop rather than move in bands, which the calculation assumes.", "The bands are r²SCAN's, corrected by a fit to HSE06's own levels at 38 k-points. Near the edges the fit misses a point that is left out of it by about 1 meV, on average.", "The bands have a gap of 7.86 eV, against a gap of 6.13 eV in r²SCAN with spin–orbit coupling.", "Within 0.3 eV of their top, the valence bands have maxima at Γ (one valley, shared by 2 bands), at a point near k = (0.33, 0.33, 0.44) (2 valleys, 0.01 eV lower), at a point near k = (0.67, −0.33, 0.03) (2 valleys, 0.04 eV lower) and at A (one valley, 0.06 eV lower). Here k is in the reciprocal axes of the conventional cell. Valleys with a barrier of under 15 meV between them count as one. Where two bands cross, the interpolation can make the crossing look like a valley.", "The sums count the calculated bands' states within 1.2 eV of the band edges, with BoltzTraP2's limit on the Fermi function's argument (fd._FD_XMAX) set to 60. For the second set, our script finds the mean squared velocity at each energy in bins of 0.005 meV, on up to eight randomly shifted k-meshes.", "BoltzTraP2 interpolated the bands from 150 k-points that symmetry leaves distinct, and misses further points near the edges by about 1 meV. The crystal's lattice planes lie up to 10.4 Å apart, so each k-point near a band edge was put on a line of 16 across the zone, at right angles to those planes. As a check, the sums were repeated with lines of half as many, and with a Fourier series that is smoother from one line to the next, each time with other random shifts. That changes the given tables of Seebeck coefficients and conductivities by 3% or less, with a coefficient's size taken as at least 86 μV/K and at most 500. Any that it changes by over 5%, or doesn't give, is null, as is an axis's coefficient wherever its conductivity is. So is any mass or power factor that rests on one, or itself changes by over 10%, or whose best doping isn't settled.", "The highest power factor is sought among the dopings of 10¹⁷ to 10²¹ per cm³ that give the coefficient the carriers' own sign, and leave the Fermi level within 0.5 eV of the gap. At 300, 600 and 900 K it is still rising at one of those limits."]}, "run_times": {"this_property": ["r²SCAN+SOC single point with band energies, 3 runs (18 atoms, 48 k-points): from 10 s (bands at 8 k-points) to 15 s (bands at 28 k-points) on 16 vCPUs (AMD EPYC), summing to 38 s.", "Gaussian-process model of a hybrid's correction to the bands, 3 runs: 1 to 2 s each on 4 vCPUs (AMD EPYC), summing to 5 s.", "HSE06+SOC single point with band energies, 4 runs (18 atoms, 32 k-points, light settings): from 2.0 min (bands at 6 k-points) to 3.7 min (bands at 9 k-points) on 32 vCPUs (Intel Xeon), summing to 10 min.", "r²SCAN+SOC single point with band energies, 2 runs (18 atoms, 48 k-points, bands at 56 k-points): 37 to 66 s each on 16 vCPUs (Intel Xeon).", "BoltzTraP2, band interpolation and Boltzmann transport, 3 runs (18 atoms, 16 bands): from 27 s to 36 s (both of those: 150 irreducible k-points) on 4 vCPUs (Intel Xeon), summing to 92 s.", "BoltzTraP2, band interpolation and search for valleys (18 atoms, 16 bands, 44 irreducible k-points): 2 s on 4 vCPUs (Intel Xeon).", "Together these used 6.1 vCPU-hours."]}}